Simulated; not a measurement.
{"formula": "Sc6Ge2AsS3", "space_group": "C2/m", "property": "orbital make-up of the electronic states", "method": {"name": "r²SCAN, with Löwdin's projections of the states", "program": "our DFT code", "known_error": "In our tests on 61 crystals, our DFT code and VASP agreed within 0.05 eV on a centre and 1 point on a share nine times in ten, but another choice of orbitals often changes a share by 10 to 60% of itself, and typically moves a centre by 0.1 eV, or by 0.3 for an early metal's d and 0.7 for a metal's p."}, "notes": ["Our DFT code projects the states on free atoms' orbitals, made orthogonal by Löwdin's method, and our own script averages over energy, so counts and shares are approximate.", "A shell's centre is the mean energy of the middle 80% of its filled states, over all its element's atoms, and its marks are the means around their 10% and 90% points. Its count includes its share of the bonds, so a formally empty shell has one too.", "Energies are from the Fermi level, and states are counted down to −17 eV. A shell may have gaps between its marks, so its centre is a mean and needn't be a level. Weight in a distant band can pull a mark far out, and the centre too.", "Densities of states are of both spins, and are converged to about 5%, except beside narrow peaks and in dips. Those at the Fermi level are averaged over about 0.1 eV, so beside a steep edge they take in its tail.", "The rest of the states lies in shells that aren't named, such as most elements' outer s, or in no orbital, as between the atoms. Most metals' empty p shells aren't projected on, so their neighbours' counts and shares take in part of that weight.", "The d shell of Sc is wide enough to take in part of the neighbours' states, so its weight in the filled states and at the Fermi level can be too high."], "structure": {"cell": {"a": 16.576, "b": 3.791, "c": 7.618, "beta": 103.53}, "sites": [["Sc", "4i", 0.1665, 0, 0.5832], ["Sc", "4i", 0.1671, 0, 0.0865], ["Sc", "4i", 0.4979, 0, 0.7489], ["Ge", "4i", 0.3331, 0, 0.6662], ["As", "2a", 0, 0, 0], ["S", "2c", 0, 0, 0.5], ["S", "4i", 0.3345, 0, 0.1656]], "relaxed_in": "r²SCAN", "starting_structure": "a calculated one from the Alexandria database"}, "values": {"filled_shells": {"Sc 3d": {"electrons_per_atom": 1.8, "centre_eV": -2.92, "lower_mark_eV": null, "upper_mark_eV": -0.7}, "Ge 4s": {"electrons_per_atom": 1.4, "centre_eV": -8.53, "lower_mark_eV": -9.2, "upper_mark_eV": -6.9}, "Ge 4p": {"electrons_per_atom": 3.4, "centre_eV": -2.0, "lower_mark_eV": -4.2, "upper_mark_eV": -0.9}, "As 4s": {"electrons_per_atom": 1.6, "centre_eV": -11.41, "lower_mark_eV": -11.7, "upper_mark_eV": -10.3}, "As 4p": {"electrons_per_atom": 4.1, "centre_eV": -3.19, "lower_mark_eV": -4.9, "upper_mark_eV": -1.9}, "S 3p": {"electrons_per_atom": 4.8, "centre_eV": -5.0, "lower_mark_eV": -6.0, "upper_mark_eV": -3.6}}, "states_at_the_fermi_level_per_eV_per_atom": 0.2, "mean_states_per_eV_per_atom_in_ranges_from_the_fermi_level": {"−1.5 to 0 eV": 0.31, "−0.3 to 0 eV": 0.18, "0 to 0.3 eV": 0.26, "0 to 1.5 eV": 0.54}, "shares_at_the_fermi_level_percent": {"Sc 3d": 77, "Ge 4p": 10, "S 3p": 5, "As 4p": 2, "the rest": 5}, "states_at_the_fermi_level_per_eV_per_atom_of_its_element": {"Sc 3d": 0.31, "Ge 4s": 0.001, "Ge 4p": 0.13, "As 4s": 0.001, "As 4p": 0.056, "S 3p": 0.041}}, "ground_state": {"method": "r²SCAN", "program": "our DFT code", "energy_above_hull_meV_per_atom": 12, "magnetic_order": "none"}, "notes_on_the_results": {"notes": ["Part of Sc 3d lies far down, among the s bands, which pull its lower mark down to −7.9 eV, so that isn't given as a value.", "Within 1.5 eV of the Fermi level the density of states, per eV and atom and averaged over about 0.1 eV, is highest (1.06) at the upper end of that range. Within 1.5 eV of the Fermi level it is lowest (0.15) at −0.40 eV."]}, "run_times": {"this_property": ["Our DFT code, r²SCAN single point with density of states (12 atoms, 500 k-points, 2,916-point k-mesh for the density of states): 91 s on 16 vCPUs (AMD EPYC)."]}}